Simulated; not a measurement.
{"formula": "La3ThPa2N6", "space_group": "C2/m", "property": "plasma frequency and Fermi velocity", "method": {"name": "r²SCAN", "program": "The DFT code and BoltzTraP2 26.3.1", "known_error": "In our tests on 28 metals, its plasma frequencies missed the measured ones by 13% in the median and were mostly too high, most of all in the magnets Fe and FeSn, at 1.7 and 2.6 times the measured."}, "notes": ["BoltzTraP2 interpolated the bands from 831 irreducible k-points. The sums over the Fermi surface are at 300 K, without spin–orbit coupling. The plasma frequency is Drude's, unscreened. All electrons are taken to have one mean free path λ, which isn't calculated. Correlations that make electrons heavier are left out.", "In reality an actinide's 5f bands are much changed by spin–orbit coupling and by correlation, which are left out, so these figures are only a rough guide wherever those bands reach the Fermi level.", "The remaining notes are on the crystal's structure and ground state.", "Few compounds of Pa have been made, so a missing competing phase is likelier than usual.", "DFT can miss strong correlation in the 5f bands of protactinium, so the real states at the Fermi level may be quite different."], "values": {"plasma_frequency_eV": 3.0, "rms_fermi_velocity_1e5_m_per_s": 4.03, "resistivity_times_mean_free_path_1e-16_ohm_m2": 23.1, "lowest_plasma_frequency_eV": 2.74, "highest_plasma_frequency_eV": 3.29, "resistivity_times_mean_free_path_along_best_axis_1e-16_ohm_m2": 19.9, "resistivity_times_mean_free_path_along_worst_axis_1e-16_ohm_m2": 25.7}, "structure": {"cell": {"a": 6.278, "b": 10.865, "c": 6.353, "beta": 109.22}, "sites": [["La", "2a", 0, 0, 0], ["La", "4g", 0, 0.3336, 0], ["Th", "2d", 0, 0.5, 0.5], ["Pa", "4h", 0, 0.1667, 0.5], ["N", "4i", 0.2169, 0, 0.702], ["N", "8j", 0.2433, 0.3249, 0.7048]], "relaxed_in": "r²SCAN", "starting_structure": "a calculated one from the Alexandria database"}, "ground_state": {"method": "r²SCAN", "program": "dft", "energy_above_hull_meV_per_atom": 0, "magnetic_order": "none"}, "notes_on_the_results": {"notes": ["The plasma frequency is 3.29 eV at 6° from the normal to the bc plane, 2.94 along b and 2.74 at 6° from c, with a root mean square of 3.00. On their own k-mesh, these sums have 0.36 states per eV and atom at the Fermi level.", "The resistivity times λ is 19.9 × 10⁻¹⁶ Ω m² at 9° from the normal to the bc plane, 24.5 along b and 25.7 at 9° from c, with a harmonic mean of 23.1."]}, "run_times": {"this_property": ["r²SCAN single point with band energies, 5 runs (12 atoms, 240 k-points): from 25 s (bands at 129 k-points) to 31 s (bands at 831 k-points) on 16 vCPUs (Intel Xeon), summing to 2.3 min.", "BoltzTraP2, band interpolation and Boltzmann transport, 3 runs (12 atoms, 5 bands): from 2 s (129 irreducible k-points) to 4 s (831 irreducible k-points) on 4 vCPUs (Intel Xeon), summing to 9 s.", "Together these used 37 vCPU-minutes."]}}